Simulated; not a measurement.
{"formula": "Bi2(SO4)(TeO3)2", "space_group": "C2/c", "property": "infrared spectrum", "method": {"name": "r²SCAN, from the harmonic vibrations at Γ and the Born charges", "program": "dft", "known_error": "In our tests of r²SCAN on 200 measured infrared and Raman lines of 41 crystals, half of the frequencies were within 1.6% and nine in ten within 7%, soft ones worst, but no intensity was compared with a measurement."}, "notes": ["By symmetry, the optical modes are 22Ag + 23Bg, seen in Raman spectra alone; and 21Au + 21Bu, seen in infrared spectra alone.", "Only a few kinds of bond are examined in naming a mode's motion, so it may also stretch others.", "The lines are at their harmonic, transverse frequencies. Stability away from Γ wasn't calculated. Intensities are areas, averaged over directions and for a mole of the formula as it's written. A relative one has the largest as 100, and is null where symmetry forbids the line. Brackets give the direction of the field that is absorbed. Only the main shares of the kinetic energy are given.", "The values leave out spin–orbit coupling.", "The remaining notes are on the crystal's structure and ground state.", "With spin–orbit coupling a gap in r²SCAN is usually too narrow, so it needn't be nearer the real one than the gap without."], "caution": "Some of these results are doubtful; see the notes after them.", "values": {"infrared_active_lines": 42, "strongest_line_cm-1": 600, "its_intensity_km_per_mol": 1830, "total_intensity_km_per_mol": 13460, "highest_polar_longitudinal_frequency_cm-1": 1152, "lines": [{"frequency_cm-1": 40, "symmetry": "Au (∥ b)", "relative_intensity": 0, "raman_active": false, "kinetic_energy": "Bi 73%"}, {"frequency_cm-1": 49, "symmetry": "Bg", "relative_intensity": null, "raman_active": true, "kinetic_energy": "Bi 56%, O 30%"}, {"frequency_cm-1": 50, "symmetry": "Bu (⊥ b)", "relative_intensity": 1, "raman_active": false, "kinetic_energy": "O 38%, Te 34%, Bi 26%"}, {"frequency_cm-1": 56, "symmetry": "Bg", "relative_intensity": null, "raman_active": true, "kinetic_energy": "O 60%, Bi 29%"}, {"frequency_cm-1": 62, "symmetry": "Ag", "relative_intensity": null, "raman_active": true, "kinetic_energy": "Bi 55%, Te 32%"}, {"frequency_cm-1": 64, "symmetry": "Bg", "relative_intensity": null, "raman_active": true, "kinetic_energy": "O 41%, Bi 38%, Te 21%"}, {"frequency_cm-1": 69, "symmetry": "Au (∥ b)", "relative_intensity": 0, "raman_active": false, "kinetic_energy": "Bi 73%, O 15%"}, {"frequency_cm-1": 72, "symmetry": "Ag", "relative_intensity": null, "raman_active": true, "kinetic_energy": "Bi 70%, Te 25%"}, {"frequency_cm-1": 76, "symmetry": "Bu (⊥ b)", "relative_intensity": 4, "raman_active": false, "kinetic_energy": "O 80%", "motion": "turns SO₄ groups"}, {"frequency_cm-1": 80, "symmetry": "Bg", "relative_intensity": null, "raman_active": true, "kinetic_energy": "Bi 66%, Te 17%, O 16%"}, {"frequency_cm-1": 84, "symmetry": "Ag", "relative_intensity": null, "raman_active": true, "kinetic_energy": "Bi 55%, O 33%"}, {"frequency_cm-1": 90, "symmetry": "Bg", "relative_intensity": null, "raman_active": true, "kinetic_energy": "O 60%, S 17%"}, {"frequency_cm-1": 97, "symmetry": "Ag", "relative_intensity": null, "raman_active": true, "kinetic_energy": "Bi 43%, O 30%, Te 18%"}, {"frequency_cm-1": 98, "symmetry": "Bu (⊥ b)", "relative_intensity": 10, "raman_active": false, "kinetic_energy": "O 50%, Bi 21%, S 18%"}, {"frequency_cm-1": 99, "symmetry": "Au (∥ b)", "relative_intensity": 9, "raman_active": false, "kinetic_energy": "O 55%, S 20%, Bi 19%", "motion": "shifts SO₄ groups"}, {"frequency_cm-1": 105, "symmetry": "Bu (⊥ b)", "relative_intensity": 23, "raman_active": false, "kinetic_energy": "O 46%, Bi 30%, Te 15%"}, {"frequency_cm-1": 111, "symmetry": "Au (∥ b)", "relative_intensity": 0, "raman_active": false, "kinetic_energy": "Te 52%, O 35%", "motion": "shifts TeO₃ groups"}, {"frequency_cm-1": 113, "symmetry": "Bg", "relative_intensity": null, "raman_active": true, "kinetic_energy": "O 42%, Te 38%, Bi 19%"}, {"frequency_cm-1": 114, "symmetry": "Bu (⊥ b)", "relative_intensity": 5, "raman_active": false, "kinetic_energy": "Bi 39%, O 29%, Te 23%"}, {"frequency_cm-1": 117, "symmetry": "Ag", "relative_intensity": null, "raman_active": true, "kinetic_energy": "O 39%, Te 28%, Bi 19%"}, {"frequency_cm-1": 122, "symmetry": "Bg", "relative_intensity": null, "raman_active": true, "kinetic_energy": "O 67%, S 23%", "motion": "shifts SO₄ groups"}, {"frequency_cm-1": 130, "symmetry": "Ag", "relative_intensity": null, "raman_active": true, "kinetic_energy": "Te 57%, O 39%", "motion": "shifts TeO₃ groups"}, {"frequency_cm-1": 132, "symmetry": "Bu (⊥ b)", "relative_intensity": 3, "raman_active": false, "kinetic_energy": "O 50%, Te 29%, Bi 19%"}, {"frequency_cm-1": 135, "symmetry": "Bu (⊥ b)", "relative_intensity": 10, "raman_active": false, "kinetic_energy": "O 67%, Bi 19%"}, {"frequency_cm-1": 138, "symmetry": "Ag", "relative_intensity": null, "raman_active": true, "kinetic_energy": "Te 49%, Bi 25%, O 22%"}, {"frequency_cm-1": 140, "symmetry": "Au (∥ b)", "relative_intensity": 3, "raman_active": false, "kinetic_energy": "Te 47%, Bi 33%, O 20%", "motion": "shifts TeO₃ groups"}, {"frequency_cm-1": 143, "symmetry": "Bg", "relative_intensity": null, "raman_active": true, "kinetic_energy": "O 63%, Bi 24%"}, {"frequency_cm-1": 152, "symmetry": "Bg", "relative_intensity": null, "raman_active": true, "kinetic_energy": "Te 46%, O 45%", "motion": "shifts TeO₃ groups"}, {"frequency_cm-1": 160, "symmetry": "Bg", "relative_intensity": null, "raman_active": true, "kinetic_energy": "Te 52%, O 26%, Bi 16%"}, {"frequency_cm-1": 161, "symmetry": "Au (∥ b)", "relative_intensity": 2, "raman_active": false, "kinetic_energy": "O 66%, Te 26%"}, {"frequency_cm-1": 163, "symmetry": "Bu (⊥ b)", "relative_intensity": 0, "raman_active": false, "kinetic_energy": "O 38%, Te 37%, Bi 20%"}, {"frequency_cm-1": 169, "symmetry": "Ag", "relative_intensity": null, "raman_active": true, "kinetic_energy": "O 77%", "motion": "turns SO₄ groups"}, {"frequency_cm-1": 171, "symmetry": "Au (∥ b)", "relative_intensity": 0, "raman_active": false, "kinetic_energy": "O 56%, Te 31%"}, {"frequency_cm-1": 180, "symmetry": "Bu (⊥ b)", "relative_intensity": 6, "raman_active": false, "kinetic_energy": "O 71%, Te 24%"}, {"frequency_cm-1": 184, "symmetry": "Bg", "relative_intensity": null, "raman_active": true, "kinetic_energy": "O 75%", "motion": "turns TeO₃ groups"}, {"frequency_cm-1": 198, "symmetry": "Au (∥ b)", "relative_intensity": 0, "raman_active": false, "kinetic_energy": "O 80%", "motion": "turns TeO₃ groups"}, {"frequency_cm-1": 209, "symmetry": "Ag", "relative_intensity": null, "raman_active": true, "kinetic_energy": "O 78%, Te 16%", "motion": "turns TeO₃ groups"}, {"frequency_cm-1": 225, "symmetry": "Ag", "relative_intensity": null, "raman_active": true, "kinetic_energy": "O 90%"}, {"frequency_cm-1": 234, "symmetry": "Au (∥ b)", "relative_intensity": 0, "raman_active": false, "kinetic_energy": "O 69%, Te 28%"}, {"frequency_cm-1": 241, "symmetry": "Bu (⊥ b)", "relative_intensity": 4, "raman_active": false, "kinetic_energy": "O 96%", "motion": "turns TeO₃ groups"}, {"frequency_cm-1": 246, "symmetry": "Au (∥ b)", "relative_intensity": 1, "raman_active": false, "kinetic_energy": "O 88%", "motion": "turns TeO₃ groups"}, {"frequency_cm-1": 247, "symmetry": "Bg", "relative_intensity": null, "raman_active": true, "kinetic_energy": "O 81%", "motion": "turns TeO₃ groups"}, {"frequency_cm-1": 256, "symmetry": "Bu (⊥ b)", "relative_intensity": 0, "raman_active": false, "kinetic_energy": "O 81%", "motion": "turns TeO₃ groups"}, {"frequency_cm-1": 257, "symmetry": "Bg", "relative_intensity": null, "raman_active": true, "kinetic_energy": "O 76%, Te 19%", "motion": "turns TeO₃ groups"}, {"frequency_cm-1": 276, "symmetry": "Ag", "relative_intensity": null, "raman_active": true, "kinetic_energy": "O 81%", "motion": "turns TeO₃ groups"}, {"frequency_cm-1": 337, "symmetry": "Bu (⊥ b)", "relative_intensity": 34, "raman_active": false, "kinetic_energy": "O 93%", "motion": "bends TeO₃ groups"}, {"frequency_cm-1": 337, "symmetry": "Au (∥ b)", "relative_intensity": 20, "raman_active": false, "kinetic_energy": "O 90%", "motion": "bends TeO₃ groups"}, {"frequency_cm-1": 348, "symmetry": "Ag", "relative_intensity": null, "raman_active": true, "kinetic_energy": "O 95%", "motion": "bends TeO₃ groups"}, {"frequency_cm-1": 352, "symmetry": "Bg", "relative_intensity": null, "raman_active": true, "kinetic_energy": "O 94%", "motion": "bends TeO₃ groups"}, {"frequency_cm-1": 374, "symmetry": "Au (∥ b)", "relative_intensity": 6, "raman_active": false, "kinetic_energy": "O 96%", "motion": "bends TeO₃ groups"}, {"frequency_cm-1": 374, "symmetry": "Bu (⊥ b)", "relative_intensity": 34, "raman_active": false, "kinetic_energy": "O 93%", "motion": "bends TeO₃ groups"}, {"frequency_cm-1": 376, "symmetry": "Ag", "relative_intensity": null, "raman_active": true, "kinetic_energy": "O 96%", "motion": "bends TeO₃ groups"}, {"frequency_cm-1": 392, "symmetry": "Bg", "relative_intensity": null, "raman_active": true, "kinetic_energy": "O 90%", "motion": "bends TeO₃ groups"}, {"frequency_cm-1": 402, "symmetry": "Ag", "relative_intensity": null, "raman_active": true, "kinetic_energy": "O 100%", "motion": "bends SO₄ groups"}, {"frequency_cm-1": 404, "symmetry": "Au (∥ b)", "relative_intensity": 4, "raman_active": false, "kinetic_energy": "O 99%", "motion": "bends SO₄ groups"}, {"frequency_cm-1": 439, "symmetry": "Ag", "relative_intensity": null, "raman_active": true, "kinetic_energy": "O 94%", "motion": "bends TeO₃ groups"}, {"frequency_cm-1": 445, "symmetry": "Au (∥ b)", "relative_intensity": 0, "raman_active": false, "kinetic_energy": "O 95%", "motion": "bends TeO₃ groups"}, {"frequency_cm-1": 451, "symmetry": "Bu (⊥ b)", "relative_intensity": 55, "raman_active": false, "kinetic_energy": "O 88%", "motion": "bends TeO₃ groups"}, {"frequency_cm-1": 461, "symmetry": "Bg", "relative_intensity": null, "raman_active": true, "kinetic_energy": "O 94%", "motion": "bends TeO₃ groups"}, {"frequency_cm-1": 470, "symmetry": "Ag", "relative_intensity": null, "raman_active": true, "kinetic_energy": "O 99%", "motion": "bends SO₄ groups"}, {"frequency_cm-1": 475, "symmetry": "Au (∥ b)", "relative_intensity": 0, "raman_active": false, "kinetic_energy": "O 99%", "motion": "bends SO₄ groups"}, {"frequency_cm-1": 583, "symmetry": "Bu (⊥ b)", "relative_intensity": 3, "raman_active": false, "kinetic_energy": "O 78%, S 22%", "motion": "bends SO₄ groups"}, {"frequency_cm-1": 583, "symmetry": "Au (∥ b)", "relative_intensity": 10, "raman_active": false, "kinetic_energy": "O 77%, S 23%", "motion": "bends SO₄ groups"}, {"frequency_cm-1": 584, "symmetry": "Ag", "relative_intensity": null, "raman_active": true, "kinetic_energy": "O 77%, S 23%", "motion": "bends SO₄ groups"}, {"frequency_cm-1": 591, "symmetry": "Bg", "relative_intensity": null, "raman_active": true, "kinetic_energy": "O 80%, S 20%", "motion": "bends SO₄ groups"}, {"frequency_cm-1": 600, "symmetry": "Au (∥ b)", "relative_intensity": 100, "raman_active": false, "kinetic_energy": "O 90%", "motion": "stretches Te–O antisymmetrically"}, {"frequency_cm-1": 613, "symmetry": "Bu (⊥ b)", "relative_intensity": 8, "raman_active": false, "kinetic_energy": "O 92%", "motion": "stretches Te–O antisymmetrically"}, {"frequency_cm-1": 628, "symmetry": "Bu (⊥ b)", "relative_intensity": 39, "raman_active": false, "kinetic_energy": "O 75%, S 25%", "motion": "bends SO₄ groups"}, {"frequency_cm-1": 629, "symmetry": "Bg", "relative_intensity": null, "raman_active": true, "kinetic_energy": "O 75%, S 24%", "motion": "bends SO₄ groups"}, {"frequency_cm-1": 632, "symmetry": "Ag", "relative_intensity": null, "raman_active": true, "kinetic_energy": "O 93%", "motion": "stretches Te–O antisymmetrically"}, {"frequency_cm-1": 653, "symmetry": "Ag", "relative_intensity": null, "raman_active": true, "kinetic_energy": "O 91%", "motion": "stretches Te–O antisymmetrically"}, {"frequency_cm-1": 662, "symmetry": "Bg", "relative_intensity": null, "raman_active": true, "kinetic_energy": "O 90%", "motion": "stretches Te–O antisymmetrically"}, {"frequency_cm-1": 674, "symmetry": "Bu (⊥ b)", "relative_intensity": 90, "raman_active": false, "kinetic_energy": "O 93%", "motion": "stretches Te–O antisymmetrically"}, {"frequency_cm-1": 696, "symmetry": "Bg", "relative_intensity": null, "raman_active": true, "kinetic_energy": "O 91%", "motion": "stretches Te–O antisymmetrically"}, {"frequency_cm-1": 715, "symmetry": "Au (∥ b)", "relative_intensity": 0, "raman_active": false, "kinetic_energy": "O 90%", "motion": "stretches Te–O antisymmetrically"}, {"frequency_cm-1": 738, "symmetry": "Bu (⊥ b)", "relative_intensity": 36, "raman_active": false, "kinetic_energy": "O 94%", "motion": "stretches Te–O"}, {"frequency_cm-1": 753, "symmetry": "Au (∥ b)", "relative_intensity": 4, "raman_active": false, "kinetic_energy": "O 94%", "motion": "stretches Te–O symmetrically"}, {"frequency_cm-1": 764, "symmetry": "Bg", "relative_intensity": null, "raman_active": true, "kinetic_energy": "O 94%", "motion": "stretches Te–O symmetrically"}, {"frequency_cm-1": 764, "symmetry": "Ag", "relative_intensity": null, "raman_active": true, "kinetic_energy": "O 93%", "motion": "stretches Te–O symmetrically"}, {"frequency_cm-1": 977, "symmetry": "Au (∥ b)", "relative_intensity": 0, "raman_active": false, "kinetic_energy": "O 100%", "motion": "stretches S–O symmetrically"}, {"frequency_cm-1": 977, "symmetry": "Ag", "relative_intensity": null, "raman_active": true, "kinetic_energy": "O 100%", "motion": "stretches S–O symmetrically"}, {"frequency_cm-1": 1060, "symmetry": "Bu (⊥ b)", "relative_intensity": 55, "raman_active": false, "kinetic_energy": "O 56%, S 44%", "motion": "stretches S–O antisymmetrically"}, {"frequency_cm-1": 1064, "symmetry": "Ag", "relative_intensity": null, "raman_active": true, "kinetic_energy": "O 57%, S 43%", "motion": "stretches S–O antisymmetrically"}, {"frequency_cm-1": 1076, "symmetry": "Au (∥ b)", "relative_intensity": 62, "raman_active": false, "kinetic_energy": "O 56%, S 44%", "motion": "stretches S–O antisymmetrically"}, {"frequency_cm-1": 1076, "symmetry": "Bg", "relative_intensity": null, "raman_active": true, "kinetic_energy": "O 55%, S 45%", "motion": "stretches S–O antisymmetrically"}, {"frequency_cm-1": 1097, "symmetry": "Bg", "relative_intensity": null, "raman_active": true, "kinetic_energy": "O 55%, S 45%", "motion": "stretches S–O antisymmetrically"}, {"frequency_cm-1": 1105, "symmetry": "Bu (⊥ b)", "relative_intensity": 88, "raman_active": false, "kinetic_energy": "O 55%, S 45%", "motion": "stretches S–O antisymmetrically"}]}, "structure": {"cell": {"a": 15.829, "b": 7.563, "c": 8.117, "beta": 112.79}, "sites": [["Bi", "8f", 0.1814, 0.1479, 0.1436], ["Te", "8f", 0.1139, 0.4263, 0.4647], ["S", "4e", 0, 0.8979, 0.25], ["O", "8f", 0.0128, 0.214, 0.9083], ["O", "8f", 0.0833, 0.0093, 0.2988], ["O", "8f", 0.1244, 0.3703, 0.2461], ["O", "8f", 0.1957, 0.2665, 0.6218], ["O", "8f", 0.2013, 0.3879, 0.0056]], "relaxed_in": "r²SCAN", "starting_structure": "a calculated one from the Materials Cloud three-dimensional crystals database, as copied in the data set Massive Atomic Diversity"}, "ground_state": {"method": "r²SCAN", "program": "dft", "energy_above_hull_meV_per_atom": 0, "magnetic_order": "none"}, "notes_on_the_results": {"notes": ["The second strongest line, at 674 cm⁻¹, is 90% as strong as the strongest, so a small error could make them change places.", "The Born charges, as means over directions and each element's atoms, are 4.57 for Bi, 3.80 for Te, 4.23 for S and −2.10 for O. A line's dipole needn't follow from the mean Born charges, since their principal values run from 2.82 to 4.91 for Te, from 3.46 to 5.23 for S and from −4.41 to −0.81 for O.", "The remaining notes are on the crystal's structure and ground state.", "Without spin–orbit coupling, a wide gap in r²SCAN of an oxide of Bi is typically within about 10% of the measured edge of absorption."]}, "run_times": {"this_property": ["r²SCAN DFPT Γ-point phonons, permittivity and Born charges with their ground state (30 atoms, 3×3×3 k-mesh, further k-points of its own for the field's response): 1.8 min on 16 vCPUs (AMD EPYC).", "r²SCAN DFPT Γ-point phonons with their ground state (30 atoms, 100 k-points): 4.0 min on 16 vCPUs (AMD EPYC).", "Together these used 93 vCPU-minutes."]}}